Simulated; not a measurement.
{"formula": "Ru3Ir5", "space_group": "Pmm2", "property": "Bader charges", "method": {"name": "r²SCAN, with Bader's analysis of the density", "program": "our DFT code", "known_error": "In our tests on over 100 crystals, our DFT code's and VASP's mean charges of an element differed by 0.01 e in the median, and by about 0.3 e at most, in perchlorates, where our DFT code's match a calculation with all the electrons."}, "notes": ["Sites are numbered by element in the order of the structure's list, and are given only where an element's atoms differ by 0.05 e or more.", "A Bader charge is not an oxidation state: in a salt it's usually smaller, and in an alloy it also counts how the atoms share the space.", "Our own script averages the atoms' charges, and gives any maximum of the density on a bond between two like atoms of a non-metal or metalloid to those atoms.", "Electrons between the atoms, as in an electride, count as an atom's unless the density has a maximum there.", "The values leave out spin–orbit coupling."], "caution": "The crystal's structure or ground state is in some doubt; see the notes after the results.", "structure": {"cell": {"a": 2.724, "b": 4.332, "c": 9.463}, "sites": [["Ru", "1a", 0, 0, 0], ["Ru", "1b", 0, 0.5, 0.1614], ["Ru", "1c", 0.5, 0, 0.2431], ["Ir", "1a", 0, 0, 0.4931], ["Ir", "1b", 0, 0.5, 0.6626], ["Ir", "1c", 0.5, 0, 0.7484], ["Ir", "1d", 0.5, 0.5, 0.4078], ["Ir", "1d", 0.5, 0.5, 0.9166]], "relaxed_in": "r²SCAN", "starting_structure": "a calculated one from the Alexandria database"}, "values": {"mean_charges_e": {"Ru": 0.17, "Ir": -0.1}, "charges_of_unlike_sites_e": {"Ru1": 0.21, "Ru2": 0.16, "Ru3": 0.15, "Ir1": -0.08, "Ir2": -0.03, "Ir3": -0.08, "Ir4": -0.13, "Ir5": -0.2}, "mean_basin_volumes_Å3": {"Ru": 13.1, "Ir": 14.5}}, "ground_state": {"method": "r²SCAN", "program": "our DFT code", "energy_above_hull_meV_per_atom": 47, "magnetic_order": "none"}, "notes_on_the_results": {"notes": ["The remaining notes are on the crystal's structure and ground state.", "Another structure of this formula, one from Alexandria in space group I-4m2, lies 36 meV per atom below the crystal."]}, "run_times": {"this_property": ["Our DFT code, r²SCAN single point with Bader charges (8 atoms, 792 k-points): 70 s on 4 vCPUs (Intel Xeon)."]}}